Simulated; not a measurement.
{"formula": "Fe2Sb3Te", "space_group": "Pm", "property": "magnetocrystalline anisotropy and orbital moments", "method": {"name": "r²SCAN with spin–orbit coupling, in the projected form, by second variation, summed by tetrahedra, without the spins' canting", "program": "dft", "known_error": "On 20 ferromagnetic metals in our tests, given their measured structures and orders, it had the measured easy direction for 16 and the anisotropy constant within a factor of two for 10, but another order can reverse its sign. r²SCAN has no unique form for spins that can tilt. On 60 random magnets with small cells, in the DFT code but with smearing, older PAW data and coarser k-meshes, the spin–orbit part in its multicollinear form, which we trust less, differed from the projected form's by a median of 21%, and had the other sign for 6."}, "notes": ["The anisotropy is for 0 K, and includes the dipolar energy. We haven't tested the orbital moments against measurements.", "The remaining notes are on the crystal's structure and ground state.", "r²SCAN can give a metal moments that are too large, or that the real one lacks, and can choose the wrong order.", "r²SCAN puts the magnetic metals Cr, Fe and Co too low in energy beside many of their compounds, so this crystal's energy above the hull may be too high."], "structure": {"cell": {"a": 5.578, "b": 3.491, "c": 6.497, "beta": 90.58}, "sites": [["Fe", "1a", 0, 0, 0], ["Fe", "1b", 0.4942, 0.5, 0.496], ["Sb", "1a", 0.1937, 0, 0.6414], ["Sb", "1a", 0.7994, 0, 0.3553], ["Sb", "1b", 0.704, 0.5, 0.8483], ["Te", "1b", 0.3011, 0.5, 0.1377]], "relaxed_in": "r²SCAN", "starting_structure": "a calculated one from the Open Quantum Materials Database"}, "values": {"anisotropy_constant_MJ_per_m3": 0.45, "anisotropy_energy_meV_per_magnetic_atom": 0.18, "easy_axis": "[4 0 −3]", "hard_axis": "[101]", "direction_is_clear_of_the_k_point_error": true, "orbital_moments_μB": {"spins along [4 0 −3]": {"Fe1": 0.07, "Fe2": 0.086, "Sb3": 0.003}, "spins along b": {"Fe1": 0.063, "Fe2": 0.067, "Sb3": 0.002}}}, "ground_state": {"method": "r²SCAN", "program": "dft", "energy_above_hull_meV_per_atom": 76, "magnetic_order": "ferrimagnetic"}, "notes_on_the_results": {"notes": ["In the calculated order, spins are parallel out to 3.49 Å, and opposed in all of the Fe1–Fe2 pairs at 4.57 Å and in all at 4.64 Å. An element's sites are numbered as they come in the structure. The real crystal's pattern can be another.", "Spin–orbit coupling is added to the collinear state by second variation. In r²SCAN the spin moments within atomic spheres are Fe1 −1.63, Fe2 1.72 μB.", "The easiest direction is [4 0 −3]. Spins along b cost 0.178 meV per magnetic atom more, and along [101], the hardest, 0.258. The barrier between the first two is K = 0.45 MJ/m³, to within about 0.03 from the k-points and how they are summed.", "In meV per magnetic atom, the energy along b less that along [4 0 −3] is made of +0.193 from spin–orbit coupling in second variation with smearing, −0.003 from removing the smearing and −0.012 from the dipolar fields between the atoms (without a sample's shape). Half the change in each element's spin–orbit energy is Fe −0.042, Sb +0.087, Te +0.154. That splits what two elements cause together equally between them, and would add up to the first part if second order were exact.", "Orbital moments are means over a site's atoms, projected on orthogonalised (Löwdin) atomic orbitals, in second variation, and positive where parallel to the atom's spin.", "The dipolar part is summed over the spin density of the run without spin–orbit coupling. It leaves out each atom's field on itself, taking an atom to be all the points that lie nearest to it. With touching spheres as the atoms, it would be −0.013 meV per magnetic atom, in place of −0.012.", "In its projected form, r²SCAN sees the spin density only along the direction that is being tested, so a tilt of the spins away from that direction has no exchange field. Symmetry lets the spins cant when they lie along some of these directions. The projected form leaves out the energy of that canting, which can exceed the whole anisotropy, and reverse its sign.", "The finest k-mesh has 10,206 points. The directions' energies are summed on it by tetrahedra, which have no smearing but converge more slowly with the k-mesh. The density, the spin and orbital moments and the elements' shares have a Gaussian smearing of 0.1 eV. The PAW data and the cutoff, of 561 eV, are the defaults of the DFT code."]}, "run_times": {"this_property": ["r²SCAN single point (6 atoms, 378 k-points, spin-polarised): 51 s on 4 vCPUs (Intel Xeon).", "NumPy and SciPy, dipolar sum over the spin density: 4 s on 4 vCPUs (Intel Xeon).", "r²SCAN single point with force-theorem magnetic anisotropy, continued from the converged state, 2 runs (6 atoms, 378 k-points, spin-polarised): 8.0 min (3,024-point k-mesh for the non-self-consistent bands) and 19 min (10,206-point k-mesh for the non-self-consistent bands) on 4 vCPUs (Intel Xeon).", "Together these used 1.8 vCPU-hours."]}}